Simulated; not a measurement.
{"step": "MoOBr3* → MoBr3* + O*", "covered_by": "O*, 9 in the cell, or 8.0 a nm²", "face": "Mo(110)", "about": "Part of a network of reactions for the thermal atomic layer deposition of Mo on itself. The slab was cut from the crystal at rev-vdW-DF2's lattice (a = 3.149 Å), and is 6.7 Å thick, with its lowest 50% of atoms held. In rev-vdW-DF2's tests of this slab with Cl, CO and an adatom, a finer k-mesh than the energies' moved an energy of adsorption by up to 0.03 eV (1.5%), a wider cell (where the site was the same) by 0.02 eV (0.8%), and more held layers by 0.02 eV (0.9%), where the percentages are of those energies' mean size. ", "method": "Plane-wave PAW DFT in our DFT code. rev-vdW-DF2 made the structures and vibrations, from starts that learned potentials proposed, and r²SCAN+rVV10, optB88-vdW and RPBE are single points on those structures. optB88-vdW is close kin to rev-vdW-DF2, so their agreement shows little. RPBE has no dispersion, so it binds large fragments too weakly, to the slab and to each other. A star marks what is adsorbed. Energies are electronic, with no zero-point energy unless they say so. PET-MAD ran with D3 dispersion. The slab is Mo64, with its lowest 32 atoms held, in a cell of 1.12 nm² by 22.5 Å, with a dipole correction. Its k-mesh is 2×2 shifted for structures and 3×3 for energies, which are extrapolated from a Gaussian smearing of 0.2 eV. Each energy had a search for lower electronic states. rev-vdW-DF2's also tested for a magnet, and the other methods have spin only where it found one. In a bond or a structure the slab's atoms are marked (s) and the layer's (l), and z is from the slab's highest atom under the layer alone. Atoms count as bonded within 1.22 times the sum of their covalent radii plus 0.1 Å, and hollows of different stacking aren't told apart. Wavenumbers are with the slab held still, so by the reduced mass the stretch of a bond to one of its atoms is too low, by up to about half where that atom is much the lighter. The layer is held still too, so the stretch of a heavy atom's bond to one of its light atoms can be several times too low. The layer's copies are spectators, and whatever the equation names is added to them. Every structure has that same count, which stay whole on the slab but are arranged anew, and its energy is taken against the layer alone, as its own search arranged it, which needn't be the lowest way. What is added can squeeze the spectators into the rest of a small cell, which can cost more than on a wide face at this coverage. Only a metal atom that is added, bare or in a complex, may bond to spectators, and not if one of its ligands is their like. Any other bond to one counts as another species, and so as another step. Whether such a layer would form, or last at a process's temperature, isn't tested here. Each reactant and product is at its lowest found, in a cell of its own with the whole layer.", "the_layer_alone_in_rev-vdW-DF2": {"copies_by_their_bonds": {"O to 3 Mo": 9}}, "search": "The learned potential PET-MAD began 18 scans and 40 guesses with the bonds half made, tried tops in 80 further arrangements of the spectators, and refined the lowest. DFT tried 3 of its lowest paths, and a lower one may exist. Moves between sites, of the spectators too, are taken to be faster than the step.", "known_errors": ["Against 15 barriers of small molecules on Ru, Rh, Ir and NiAl, derived from measurements (three are those of functionals that match molecular beams, one of them RPBE), the mean absolute error was 0.41 eV (46% of the mean size) in rev-vdW-DF2, 0.50 (55%) in r²SCAN+rVV10, 0.35 (39%) in optB88-vdW and 0.16 (18%) in RPBE. On average rev-vdW-DF2 put the 7 from the gas 0.56 eV (77%) too low, the 5 splittings on the surface 0.29 eV (31%) too low and the 3 recombinations 0.28 eV (22%) too high. In rev-vdW-DF2, 29 differences between them of over 0.2 eV (0.87 on average) were 58% off, and 86% had the right sign. So rev-vdW-DF2 missed our pass mark (0.2 eV and 25%, with differences under 50% off and 85% right in sign). RPBE met it. Trends between faces are barely tested. No measured case had a halogen, a precursor or a large ligand, or was on Mo or a silicide.", "In all 26 whole reactions that were checked against tabulated enthalpies (of metal halides, carbonyls and RuO₄), all four methods put the way from the gaseous precursor to the film too far uphill, by a mean 1.6 to 1.9 eV a molecule (47% to 57% of the mean size). Their spread doesn't show this error, and how it's shared among the steps is unknown.", "That check is of clean faces. Among spectators only two values were checked, water's binding among O on Ru and CO's barrier to burning among O on Rh (with 0.44 of a layer, against the measured 0.5), and the mean absolute error was 0.18 eV (20% of the mean size) in rev-vdW-DF2, 0.33 (37%) in r²SCAN+rVV10, 0.18 (21%) in optB88-vdW and 0.27 (30%) in RPBE. These are too few for a pass.", "A lower arrangement may exist. A fragment that is no step's reactant has seldom had such a start.", "Of 161 random states and tops on covered faces, a search twice as long from another seed found one lower by over 0.1 eV for 29 (18%), by 1.12 eV at most, and only a higher one for 25. It found one for 1 of the 2 that had none.", "In 14 random cases with no spin in the narrower cells, VASP's r²SCAN+rVV10 gave the saddles' heights over their two ends within 0.008 eV of this program's on average (1.0% of their mean size), and 0.04 eV at worst."], "outcome": "On the lowest proposed path DFT found no saddle, and its start relaxed straight to the products. The top is no stationary point: DFT relaxed it with its reacting coordinates held where PET-MAD's path was highest, and with springs on any other bond within the adsorbate that was about to part.", "top_above_the_reactants_eV": {"covered": {"rev-vdW-DF2": 0.55, "r²SCAN+rVV10": 0.54, "optB88-vdW": 0.56, "RPBE": 0.54, "range": "0.02 eV, 4% of their mean size (0.02 eV without RPBE)"}, "clean": {"rev-vdW-DF2": 0.67, "r²SCAN+rVV10": 0.72, "optB88-vdW": 0.65, "RPBE": 0.64}}, "rates": {"about": "By transition-state theory, at kT/h over the highest in free energy of the top and the two sides, with no tunnelling, diffusion or count of equivalent paths. Where two fragments meet, a constant is per site, and is to be multiplied by both coverages. The adsorbate's atoms vibrate harmonically on a rigid slab, with imaginary modes and those under 50 cm⁻¹ raised to that, which understates the entropy of what is loosely bound. They leave out the layer's own vibrations and the entropy of its arrangements. The products apart have no energy here, so no rise to them is counted.", "°C": [200, 300, 400], "forward": {"rev-vdW-DF2_zero_point_change_to_the_top_eV": 0.0, "rev-vdW-DF2_prefactor_over_the_top_at_300_°C_per_s": "1.4e+12", "log10_rate_constant_per_s": {"rev-vdW-DF2": [6.3, 7.3, 8.0], "r²SCAN+rVV10": [6.4, 7.4, 8.1], "optB88-vdW": [6.2, 7.2, 7.9], "RPBE": [6.4, 7.4, 8.1], "range": [0.2, 0.2, 0.2], "range_without_RPBE": [0.2, 0.2, 0.2]}}}, "in_rev-vdW-DF2": {"apart": {"MoOBr3*": "Mo to 4 Mo; Br to 3 Mo; Br to 2 Mo (×2); O to 3 Mo", "O*": "O to 3 Mo"}, "along_the_path": {"top": {"eV_against_the_top_on_the_structures_mesh": 0.0, "parting_Mo1–O5_Å": 3.09, "bonded": "Mo to 4 Mo; Br to 3 Mo (×2); Br to 2 Mo; O to 3 Mo"}, "after": {"eV_against_the_top_on_the_structures_mesh": -0.08, "parting_Mo1–O5_Å": 3.25, "bonded": "Mo to 4 Mo; Br to 3 Mo (×2); Br to 2 Mo; O to 3 Mo"}}, "at_the_top": {"bonds_to_the_slab_Å": {"Mo1–Mo(s)": [2.43, 2.53, 2.81, 3.44], "Br2–Mo(s)": [2.74, 2.75, 3.15], "Br3–Mo(s)": [2.74, 2.95], "Br4–Mo(s)": [2.78, 2.9, 3.12], "O5–Mo(s)": [2.02, 2.04, 2.1]}, "own_bonds_Å": {"Mo1–Br2": 2.78, "Mo1–Br3": 2.54, "Mo1–Br4": 2.58}, "bader_charge_e": -1.67, "bader_charges_e": {"Mo1": 0.59, "Br2": -0.43, "Br3": -0.41, "Br4": -0.4, "O5": -1.01}, "work_function_eV": {"the_layer_alone": 5.43, "with_it": 5.18}, "wavenumbers_cm-1": "15 51 74 83 97 101 112 124 157 167 202 252 383 412 502", "to_the_nearest_spectators_Å": ["Br4–O(l) 3.01", "Br3–O(l) 3.02", "Br3–O(l) 3.06"], "structure_Å": "Mo1 0.00 0.00 1.77; Br2 0.28 2.74 2.12; Br3 -2.47 -0.21 2.34; Br4 2.52 -0.15 2.27; O5 0.71 -2.93 1.08; Mo(s) -2.50 1.25 -0.23; Mo(s) -1.70 -1.32 -0.04; Mo(s) 0.24 1.33 -0.25; Mo(s) 0.97 -1.32 -0.16; Mo(s) -0.65 3.88 -0.21; Mo(s) 2.01 3.98 -0.20; Mo(s) 2.93 1.37 -0.16; Mo(s) 3.69 -1.20 -0.02; Mo(s) -0.73 -3.87 -0.13; Mo(s) 2.07 -3.88 -0.08; O(l) 5.28 -0.35 1.07; O(l) -3.77 2.17 1.03; O(l) -2.03 -2.97 1.10"}}, "notes": ["MoBr3* is bonded to a spectator, which the reactant and the top weren't allowed to be. So the two sides aren't alike, and no energy or rate is taken from the products."], "run_times": ["a search for a fragment's layers with the learned potential PET-MAD (89 atoms): 1,288 s on 16 vCPUs (AMD EPYC).", "anneals by molecular dynamics, and relaxations with a learned potential, and not DFT (73 atoms): 126 s on one shared H100.", "relaxations with a learned potential, and not DFT (73 atoms): 1 s on one shared H100.", "rev-vdW-DF2 relaxation of a slab in our DFT code, 5 runs (73 atoms): 36 to 61 s each on 16 vCPUs (AMD EPYC).", "rev-vdW-DF2 single point on a slab in our DFT code, with a search for lower electronic states, 3 runs (73 to 78 atoms): 18 to 354 s each on 16 vCPUs (AMD EPYC).", "a search for a fragment's poses with the learned potential PET-MAD (69 atoms): 373 s on 16 vCPUs (AMD EPYC).", "a search for a step's saddles with the learned potential PET-MAD, 2 runs (69 to 78 atoms): 958 to 1,431 s each on 16 vCPUs (AMD EPYC).", "a search for a fragment's poses among spectators with the learned potential PET-MAD (78 atoms): 237 s on 16 vCPUs (AMD EPYC).", "rev-vdW-DF2 search for a saddle and its ends in our DFT code, with the learned potential PET-MAD choosing the steps (78 atoms): 1,316 s on 16 vCPUs (AMD EPYC).", "r²SCAN+rVV10 single point on a slab in our DFT code, with a search for lower electronic states, 2 runs (73 to 78 atoms): 95 to 353 s each on 16 vCPUs (AMD EPYC, Intel Xeon).", "optB88-vdW single point on a slab in our DFT code, with a search for lower electronic states, 2 runs (73 to 78 atoms): 36 to 54 s each on 16 vCPUs (AMD EPYC, Intel Xeon).", "RPBE single point on a slab in our DFT code, with a search for lower electronic states, 2 runs (73 to 78 atoms): 32 to 51 s each on 16 vCPUs (AMD EPYC, Intel Xeon).", "rev-vdW-DF2 force constants of an adsorbate by finite differences in our DFT code (78 atoms): 765 s on 16 vCPUs (Intel Xeon)."]}